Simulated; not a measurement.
{"formula": "Y2Se3", "space_group": "Fddd", "property": "point defect", "of": {"defect": "Hf on Y's site", "site": ["Y", "16g", 0.125, 0.125, 0.0409]}, "method": {"name": "HSE06 supercell at one k-point, with the atoms held where r²SCAN+rVV10 left them after a search in PBEsol, and corrected for its size", "program": "VASP 6.6.1, with our DFT code for the band gap and the permittivities, and pydefect 0.10.1 for the correction"}, "notes": ["Charges from +1 to −1 were calculated, in a supercell of 60 atoms whose images lie 11.5 Å apart. There, at one mean-value k-point, away from Γ, VASP relaxed eleven defect structures with PBEsol, and then, with r²SCAN+rVV10, the best at each charge that the defect held. A relaxation stops, often at its first step in the second functional, once it is predicted to gain under 4 meV more in the first or 8 meV in the second, and that gain is counted. One that runs out of steps may have up to 50 meV left. The size correction (after Kumagai and Oba) uses a static permittivity of 14.3 to 15.1 by axis. Of two sites it is on the one that is lowest at a charge of +1, by 0.22 eV in PBEsol. Its other charges were started only there, and on another site its levels may differ.", "Only the nearest neighbours are listed, so longer bonds may be left out.", "A shallow level's depth isn't the hybrid's own, since the model takes its mass and permittivity from the study in r²SCAN.", "The remaining notes are on the crystal's structure and ground state.", "The gap in r²SCAN+rVV10 is typically 20 to 30% too narrow, by our tests."], "caution": "Some of these results are doubtful; see the notes after them.", "structure": {"origin_choice": 2, "cell": {"a": 8.176, "b": 11.46, "c": 24.404}, "sites": [["Y", "16g", 0.125, 0.125, 0.0409], ["Y", "16g", 0.125, 0.125, 0.3779], ["Se", "16e", 0.368, 0.125, 0.125], ["Se", "32h", 0.1178, 0.3729, 0.2063]], "relaxed_in": "r²SCAN+rVV10", "starting_structure": "a calculated one from the Materials Project"}, "values": {"host_band_gap_eV": 2.07, "stable_charges": [1, 0], "transition_levels": [{"charges": "+1/0", "above_valence_band_eV": 2.05, "below_conduction_band_eV": 0.03, "kind": "shallow donor"}]}, "ground_state": {"method": "r²SCAN+rVV10", "program": "our DFT code", "energy_above_hull_meV_per_atom": 0, "magnetic_order": "none"}, "notes_on_the_results": {"notes": ["VASP then ran HSE06 on two of the defect's structures and on the perfect cell, with the atoms held. Those are the states that were stable in r²SCAN or might become so, with any other spin that lay lowest in PBEsol but that neither of the two could hold, and the hybrid hasn't tested any other charge. The valence-band top is the perfect cell's highest level, moved by r²SCAN's step from its k-point to the true top, and the gap of 2.1 eV is HSE06's by our DFT code.", "As the Fermi level rises through the gap, the defect's charge goes from +1 to 0. (+1/0) is shallow: no deeper state of its electron was found, and a hydrogen-like model with a calculated band mass of 0.46 free-electron masses binds it by roughly 0.028 eV. No negative state was found to be stable in the gap.", "Counting from the valence-band top, the study from r²SCAN+rVV10's energies, in the same gap, has (+1/0) shallow, about 0.028 eV from the conduction-band bottom by a hydrogen-like model.", "At a charge of +1, it has 6 Se at 2.69 to 2.73 Å, where Y had 6 Se at 2.85 Å.", "Where Hf has a partly filled d or f shell, its levels are less sure, since its structures and spins come from semilocal functionals, and a hybrid too can misplace such a shell. At a charge of −1 the extra electrons spread widely from each of the search's usual starting structures that settled in PBEsol, whose conduction band lies too low. So four distorted starting structures were relaxed again at a k-point where that band lies 0.25 eV higher. None gave a settled structure with those electrons localised in the gap. A DX centre isn't ruled out."], "on_the_method": {"known_error": "Twenty donors' levels were 0.13 eV from measured ones on average, but the eight deeper than 0.1 eV were 0.3 off and the worst 1.2."}}, "run_times": {"this_property": ["Our DFT code, r²SCAN single point (20 atoms, 25 k-points): 19 s on 4 vCPUs (AMD EPYC).", "Our DFT code, r²SCAN single point (20 atoms, 96 k-points): 13 s on 16 vCPUs (AMD EPYC).", "Our DFT code, r²SCAN single point with band energies (20 atoms, 25 k-points, bands at 33 k-points): 14 s on 16 vCPUs (AMD EPYC).", "Our DFT code, r²SCAN single point with band energies (20 atoms, 25 k-points, bands at 8 k-points): 22 s on 4 vCPUs (AMD EPYC).", "Our DFT code, HSE06 single point with band energies (20 atoms, 25 k-points, bands at 1 k-point): 2.8 min on 32 vCPUs (AMD EPYC).", "Our DFT code, r²SCAN single point with band energies (20 atoms, 32 k-points, bands at 4 k-points): 20 s on 4 vCPUs (AMD EPYC).", "Our DFT code, r²SCAN DFPT Γ-point phonons, permittivity and Born charges with their ground state (20 atoms, 32 k-points, further k-points of its own for the field's response): 2.4 min on 16 vCPUs (AMD EPYC).", "pydefect, finite-size charge corrections, 11 runs: 2 to 3 s each on 4 vCPUs (AMD EPYC), summing to 31 s.", "Its runs, timed or not, include those on the perfect crystal, and the semilocal search for the defect's structures."]}}